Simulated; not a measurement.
{"formula": "MgI2", "space_group": "P-3m1", "property": "phonon spectrum", "method": {"name": "harmonic phonons by finite displacements in r²SCAN+rVV10", "program": "The DFT code for the forces and phonopy 4.13 for the interpolation, with our own scripts for the force constants and sums", "known_error": "In our tests of r²SCAN on insulators without moments, the highest optical frequency at Γ, without any longitudinal shift, was typically 1.3% from the measured one (91 crystals) and the entropy at 298 K 1.2% (62), with nine in ten within about 6 and 4%, but one soft polar mode was 30% too low."}, "notes": ["The force constants are from frozen waves at 13 distinct wavevectors, on a superlattice that is at least 16 Å across.", "The LO–TO splitting is from Born charges and ε∞ found by perturbation theory with r²SCAN.", "The optical frequencies at Γ are without the shift of the longitudinal modes.", "The sums over the modes are given whether or not the crystal survives to each temperature, and leave out anharmonicity and thermal expansion.", "An instability between the calculated wavevectors could be missed, as could a weak one to a uniform strain.", "The Debye temperature is that of a Debye spectrum with the same mean frequency, and can lie far from the usual one, which rests on the sound waves.", "The dispersion's lines are in the reciprocal axes of the conventional cell, and run from Γ up to the wave that doubles the primitive cell. A point with * is interpolated, which is least sure for the lowest branches, and can make a real mode imaginary. At ζ = 0 the longitudinal modes have their shift for that direction.", "The values leave out spin–orbit coupling.", "The remaining notes are on the crystal's structure and ground state.", "The gap of a halide in r²SCAN+rVV10 is typically 25 to 35% too narrow, by our tests.", "With spin–orbit coupling a gap in r²SCAN+rVV10 is usually too narrow, so it needn't be nearer the real one than the gap without."], "structure": {"cell": {"a": 4.154, "c": 6.881}, "sites": [["Mg", "1a", 0, 0, 0], ["I", "2d", "1/3", "2/3", 0.2425]], "relaxed_in": "r²SCAN+rVV10", "starting_structure": "a measured one from the Crystallography Open Database"}, "values": {"has_imaginary_modes": false, "highest_frequency_cm-1": 291, "optical_frequencies_at_gamma_cm-1": [67, 67, 112, 174, 174, 264], "highest_longitudinal_frequency_at_gamma_cm-1": 291, "frequencies_at_zone_boundary_cm-1": {"A": [18, 18, 36, 63, 63, 106, 175, 175, 291], "L": [61, 62, 68, 81, 94, 110, 173, 175, 256], "M": [64, 65, 67, 82, 92, 108, 173, 176, 260]}, "dispersion_cm-1": {"(ζ, 0, 0)": {"ζ = 0": [0, 0, 0, 67, 67, 112, 174, 250, 264], "ζ = 1/8*": [14, 22, 38, 68, 76, 110, 174, 244, 254], "ζ = 1/4": [34, 41, 68, 70, 91, 106, 174, 207, 255], "ζ = 3/8*": [54, 56, 69, 83, 96, 105, 175, 179, 258], "ζ = 1/2": [64, 65, 67, 82, 92, 108, 173, 176, 260]}, "(ζ, ζ, 0)": {"ζ = 0": [0, 0, 0, 67, 67, 112, 174, 250, 264], "ζ = 1/6*": [38, 53, 72, 78, 89, 105, 173, 209, 245], "ζ = 1/4": [57, 76, 80, 85, 87, 104, 172, 197, 231], "ζ = 1/3*": [66, 78, 78, 92, 92, 102, 169, 209, 209], "ζ = 1/2": [64, 65, 67, 82, 92, 108, 173, 176, 260]}, "(0, 0, ζ)": {"ζ = 0": [0, 0, 0, 67, 67, 112, 174, 174, 291], "ζ = 1/8*": [7, 7, 13, 66, 66, 111, 175, 175, 291], "ζ = 1/4": [13, 13, 25, 65, 65, 109, 175, 175, 291], "ζ = 3/8*": [17, 17, 33, 64, 64, 107, 175, 175, 291], "ζ = 1/2": [18, 18, 36, 63, 63, 106, 175, 175, 291]}}, "density_of_states": {"bin_width_cm-1": 20, "percent_of_modes": [1, 5, 10, 25, 15, 11, 0, 0, 12, 6, 4, 4, 6, 1, 0]}, "mean_frequency_cm-1": 118, "mean_frequency_by_element_cm-1": {"Mg": 193, "I": 80}, "debye_temperature_of_the_mean_frequency_K": 226, "widest_gap_cm-1": 57, "branch_groups": [{"branches": 6, "range_cm-1": [0, 112], "kinetic_energy_percent": {"I": 96}}, {"branches": 3, "range_cm-1": [169, 291], "kinetic_energy_percent": {"Mg": 91}}], "zero_point_energy_meV_per_atom": 22.0, "vibrational_free_energy_meV_per_atom": {"50 K": 20, "100 K": 13, "200 K": -15, "298 K": -55, "600 K": -221, "1000 K": -501}, "vibrational_entropy_J_per_K_mol_atoms": {"50 K": 8.2, "100 K": 19.2, "200 K": 34.1, "298 K": 43.6, "600 K": 60.7, "1000 K": 73.4}, "isochoric_heat_capacity_J_per_K_mol_atoms": {"50 K": 12.3, "100 K": 19.3, "200 K": 23.1, "298 K": 24.1, "600 K": 24.7, "1000 K": 24.9}, "isochoric_specific_heat_at_298_K_J_per_g_K": 0.26, "mean_on_site_force_constant_N_per_m": {"Mg": 57, "I": 57}, "rms_displacement_along_one_axis_at_298_K_Å": {"Mg": 0.143, "I": 0.131}, "rms_displacement_along_one_axis_at_0_K_Å": {"Mg": 0.066, "I": 0.045}, "rms_displacement_by_axis_at_298_K_Å": {"Mg": {"c": 0.165, "perpendicular to c": 0.13}, "I": {"c": 0.14, "perpendicular to c": 0.127}}}, "measured": ["Measured: heat capacity 74.8 J/(mol K) (298 K).", "Measured: heat capacity 74.8 J/(mol K), or 24.9 J/(K·mol of atoms) (298 K).", "Measured: standard entropy 129.7 J/(mol K), or 43.23 J/(K·mol of atoms) (hexagonal, 298 K).", "Measured: standard entropy 129.7 J/(mol K) (hexagonal, 298 K).", "Measured: standard entropy 130 J/(mol K) (298 K)."], "ground_state": {"method": "r²SCAN+rVV10", "program": "dft", "energy_above_hull_meV_per_atom": 0, "magnetic_order": "none"}, "notes_on_the_results": {"notes": ["The zone's boundary is listed only where a wave doubles the cell. The softest mode there has 91% of its kinetic energy on I, and moves the atoms mostly perpendicular to c."]}, "run_times": {"this_property": ["r²SCAN+rVV10 single point, 16 runs: from 6 s (3 atoms, 192 k-points) to 21 s (6 atoms, 96 k-points) on 4 vCPUs (AMD EPYC), summing to 3.9 min.", "r²SCAN+rVV10 single point, 28 runs (12 atoms, 48 k-points): 8 to 16 s each on 16 vCPUs (AMD EPYC), summing to 5.0 min.", "r²SCAN DFPT permittivity and Born charges with their ground state (3 atoms, 144 k-points, further k-points of its own for the field's response): 12 s on 4 vCPUs (AMD EPYC).", "phonopy, phonon spectrum and thermal properties from given force constants (3 atoms): 1 s on 4 vCPUs (Intel Xeon).", "phonopy, phonon density of states from given force constants (3 atoms): 1 s on 4 vCPUs (Intel Xeon).", "phonopy, phonon dispersion from given force constants (3 atoms): 1 s on 4 vCPUs (Intel Xeon).", "Together these used 96 vCPU-minutes."]}}